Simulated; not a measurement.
{"formula": "Ca4NF5", "space_group": "Immm", "property": "Bader charges", "method": {"name": "r²SCAN, with Bader's analysis of the density", "program": "our DFT code", "known_error": "In our tests on over 100 crystals, our DFT code's and VASP's mean charges of an element differed by 0.01 e in the median, and by about 0.3 e at most, in perchlorates, where our DFT code's match a calculation with all the electrons."}, "notes": ["Sites are numbered by element in the order of the structure's list, and are given only where an element's atoms differ by 0.05 e or more.", "A Bader charge is not an oxidation state: in a salt it's usually smaller, and in an alloy it also counts how the atoms share the space.", "Our own script averages the atoms' charges, and gives any maximum of the density on a bond between two like atoms of a non-metal or metalloid to those atoms.", "The remaining notes are on the crystal's structure and ground state.", "The gap of a halide in r²SCAN is typically 25 to 35% too narrow, by our tests."], "values": {"mean_charges_e": {"Ca": 1.57, "N": -2.0, "F": -0.86}, "charges_of_unlike_sites_e": {"Ca1": 1.53, "Ca2": 1.62}, "mean_basin_volumes_Å3": {"Ca": 12.1, "N": 19.3, "F": 16.1}}, "structure": {"cell": {"a": 3.558, "b": 6.419, "c": 13.061}, "sites": [["Ca", "4g", 0, 0.254, 0], ["Ca", "4i", 0, 0, 0.3105], ["N", "2c", 0.5, 0.5, 0], ["F", "2b", 0, 0.5, 0.5], ["F", "8l", 0, 0.2644, 0.175]], "relaxed_in": "r²SCAN", "starting_structure": "a calculated one from the Alexandria database"}, "ground_state": {"method": "r²SCAN", "program": "our DFT code", "energy_above_hull_meV_per_atom": 39, "magnetic_order": "none"}, "run_times": {"this_property": ["Our DFT code, r²SCAN single point with Bader charges (10 atoms, 288 k-points): 13 s on 4 vCPUs (AMD EPYC)."]}}